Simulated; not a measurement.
{"formula": "LaInGa", "space_group": "Imma", "property": "relaxed structure and formation energy", "method": {"name": "r²SCAN", "program": "dft", "known_error": "On alloys and other crystals with few anions or none in our tests, it missed measured formation enthalpies by 0.05 eV per atom and volumes by 1.5% on average. Its competing phases and elements may have used any of our builds. Put on one zero, their energies agreed within 0.13 meV per atom in nine of ten, but about one magnetic run in fifty ended in another state."}, "notes": ["The hull is built from a list of measured and predicted phases of these elements, in the same method. Most of those were relaxed by a learned potential and then loosely by DFT, which in a few left the potential's cell as it was.", "The states at the Fermi level are averaged over about 0.1 eV.", "The formation energy is relative to double hcp La, tetragonal In and α-Ga.", "Our list of phases has no other structure of this formula, so none was compared."], "values": {"formation_energy_eV_per_atom": -0.694, "energy_above_hull_meV_per_atom": 51, "cohesive_energy_eV_per_atom": 3.75, "band_gap_eV": 0.0, "states_at_fermi_level_per_eV_per_atom": 0.47, "unenhanced_sommerfeld_coefficient_mJ_per_K2_per_mol_of_atoms": 1.11, "density_g_per_cm3": 6.66, "volume_Å3_per_atom": 26.88, "magnetic_order": "none", "dimensions_of_bonding": 3, "is_polar": false, "nearest_neighbours_Å": {"Ga–Ga": 2.5, "In–Ga": 2.62, "La–Ga": 3.37}, "neighbours": {"La": "6 Ga (2 at 3.37 and 4 at 3.51 Å) and 6 In (4 at 3.42 and 2 at 3.55 Å)", "In": "1 Ga at 2.62 Å, 2 In at 2.74 Å and 6 La (4 at 3.42 and 2 at 3.55 Å)", "Ga": "2 Ga at 2.50 Å, 1 In at 2.62 Å and 6 La (2 at 3.37 and 4 at 3.51 Å)"}, "lowest_mixture_of_other_formulas": [{"formula": "LaGa2", "space_group": "P6/mmm", "share_of_atoms": 0.5, "formation_energy_eV_per_atom": -0.819, "structure_is_from": "the Materials Project"}, {"formula": "LaIn2", "space_group": "Imma", "share_of_atoms": 0.5, "formation_energy_eV_per_atom": -0.67, "structure_is_from": "the Materials Project"}], "energy_above_that_mixture_meV_per_atom": 51}, "structure": {"cell": {"a": 4.529, "b": 9.075, "c": 7.848}, "sites": [["La", "4a", 0, 0, 0], ["In", "4e", 0, 0.25, 0.3478], ["Ga", "4e", 0, 0.25, 0.682]], "relaxed_in": "r²SCAN", "before_relaxation": {"source": "a calculated one from the Alexandria database", "space_group": "Imma", "cell": {"a": 4.772, "b": 8.028, "c": 8.206}, "sites": [["La", "4a", 0, 0, 0], ["In", "4e", 0, 0.25, 0.3463], ["Ga", "4e", 0, 0.25, 0.6812]]}}, "notes_on_the_results": {"notes": ["DFT reaches this structure both by itself and after a learned potential has taken the relaxation's first steps. No distortion of lower symmetry was looked for, except any that an order of spins or orbitals brings, so the crystal may be unstable against one.", "No lower state came from starting with parallel or opposed spins."]}, "run_times": {"relaxation_and_ground_state": ["The learned potential PET-MAD, first guess at the structure, which DFT may not use (6 atoms): 10 s on 4 vCPUs (Intel Xeon).", "r²SCAN single point, 8 runs (6 atoms): from 10 s (75 k-points, spin-polarised) to 35 s (256 k-points, spin-polarised, light settings) on 4 vCPUs (Intel Xeon), summing to 2.1 min.", "r²SCAN single point, 4 runs (12 atoms, 128 k-points, spin-polarised, light settings): 9 to 20 s each on 16 vCPUs, summing to 55 s.", "r²SCAN relaxation, 3 runs (6 atoms): from 10 s (96 k-points, 2 steps) to 18 s (96 k-points, 7 steps) on 4 vCPUs (Intel Xeon), summing to 46 s.", "r²SCAN single point with band energies (6 atoms, 288 k-points, bands at 210 k-points): 8 s on 16 vCPUs (Intel Xeon).", "Together these used 29 vCPU-minutes."]}}